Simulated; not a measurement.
{"material": "amorphous SiO₂/largely crystalline HfO₂ with an oxide layer of V", "family": "dipole layers between amorphous silica and largely crystalline hafnia", "design": {"dopant": "V", "codopant": null, "share": 50}, "added_cations_1e14_per_cm2": {"V": 7.26}, "method": "Learned potentials made this structure. NEP89 quenched the two films, and PET-MAD relaxed them, and then, with every mass set to 25 u, melted the middle of the stack at 5000 K, held it at 3200 K for 4.5 ps, cooled it to 1400 K in 9 ps and then to 100 K, and relaxed it. r²SCAN at 500 eV (PAW, Γ point, dipole correction) then relaxed it for up to 12 steps, towards 0.12 eV/Å. Atoms tagged 0 stayed where the potentials put them, and those tagged 2 moved as one body. The undoped stacks' and crystalline oxides' values were calculated beforehand in the DFT code, with the same PAW files. A threshold shift is the vacuum step of a blank, which is the same stack with a layer of HfO₂, less this stack's.", "check_against_measurements": "This method missed its check: for six elements, differences between mean shifts were 0.32 V off, where 0.25 was allowed and predicting no change gives 0.44. That supports a large change's direction, and not its size. The other quantities are unchecked. No measured shift was compared for V.", "limits": "There is no silicon channel, gate metal or fixed charge, and the layer was put at the interface by hand. The potentials have no explicit long-range electrostatics. PET-MAD's energies favour large dipoles more than r²SCAN's do, so it probably exaggerates differences between layers. The slab's free faces can set its gap. The melt's height is fixed by an assumed volume for each oxide, which the added thickness mostly repeats.", "note": "This is one small glass. Its step scatters from glass to glass by 0.6 to 1.2 V, depending on the layer, so only the mean of many is a prediction. A state's shares are as the DFT code divides it among the atoms, and another division would give other shares.", "zero_of_the_shifts": "The blank only adds HfO₂ to HfO₂, which should shift nothing, yet its vacuum step lies 0.26 ± 0.05 V from that of the stack with no layer, for an unknown cause. So the zero of these shifts is unsure by about that much, and those from the blank were mostly more negative than the measured ones.", "threshold_shift_of_all_cells_V": {"mean": -0.254, "standard_error": 0.067, "cells": 125, "mean_from_the_stack_with_no_layer": 0.003}, "r2SCAN": {"vacuum_step_hafnia_less_silica_eV": -0.383, "slab_gap_eV": 1.576, "highest_filled_state_shares": {"O": 0.95, "Si": 0.0, "Hf": 0.05, "V": 0.0}, "lowest_empty_state_shares": {"O": 0.26, "Si": 0.01, "Hf": 0.02, "V": 0.71}, "threshold_shift_V": -0.883, "largest_force_left_eV_per_angstrom": 0.051, "dopants": {"V": {"effective_coordination_number": 3.86, "oxygen_bond_angstrom": 1.718, "share_of_its_oxygens_on_Si": 0.16, "share_of_its_oxygens_on_Hf": 0.65}}, "Si_O_Si_bridges": 45, "oxygens_on_one_Si": 6, "O_O_bonds": 0}, "structure_from_the_learned_potentials": {"cell_angstrom": [10.5, 10.5, 30.0], "elements": "O O Si O O O O O O Si Si O Si Si Si O O O Si O O O Si O O O Si Si O O Si O O O Si O Si O O Si O O O O O Si O Si O Si Si O O Si Si Si O O O O O Si O O O O Si Si O O O O Hf O O Hf Hf O O Hf O O O Hf O O O O O O O O O Hf O O O Hf Hf O O Hf O Hf O O Hf O Hf O Hf O O O Hf O Hf Hf O O O O O Hf Hf O Hf Hf Hf Hf O O O O O O Hf O O O O Hf O O O V O O V O O O O V O V O O O V O O O O V O O O V O O V", "tags": "0111101110000010111110111110000101101110001000100110001101101110110101012112212111112221121122221122211112222121211112222211211211111122112222221111111111111111111111111111", "positions_angstrom": [[4.499, 5.243, 8.123], [1.54, 2.627, 10.164], [6.417, 6.608, 11.69], [6.435, 0.066, 13.654], [2.303, 9.675, 12.265], [5.368, 9.921, 7.953], [4.397, 1.592, 14.613], [9.016, 0.591, 9.824], [7.898, 6.59, 11.139], [0.792, 3.009, 8.774], [7.914, 2.068, 6.499], [8.447, 5.785, 8.633], [2.76, 0.124, 5.759], [0.438, 2.083, 5.989], [8.931, 6.672, 9.918], [2.792, 8.955, 5.346], [10.184, 5.845, 10.521], [9.201, 8.31, 9.789], [0.218, 5.636, 12.033], [6.23, 7.976, 12.544], [10.282, 9.855, 11.734], [0.823, 3.657, 5.604], [3.512, 9.302, 11.279], [5.832, 1.134, 9.938], [7.617, 9.752, 11.43], [7.515, 2.89, 10.513], [0.818, 2.668, 11.672], [3.788, 9.513, 8.146], [1.086, 4.467, 8.055], [6.609, 2.054, 5.494], [2.963, 7.455, 6.176], [3.706, 7.715, 11.481], [4.731, 3.863, 5.869], [5.002, 3.637, 10.227], [4.539, 5.105, 9.736], [4.02, 1.155, 5.34], [2.907, 6.361, 11.719], [0.477, 10.1, 14.268], [4.883, 10.002, 11.741], [8.201, 5.135, 7.176], [9.337, 1.757, 5.746], [6.716, 5.608, 6.607], [9.738, 2.316, 11.647], [8.079, 3.522, 7.203], [2.84, 0.066, 7.378], [6.01, 0.874, 8.369], [5.549, 6.204, 10.391], [5.057, 2.26, 6.027], [9.622, 5.495, 6.405], [8.935, 2.17, 10.257], [5.982, 2.502, 10.813], [3.342, 8.028, 7.653], [1.396, 0.926, 5.299], [5.08, 5.308, 6.594], [0.942, 10.412, 12.747], [5.885, 1.609, 13.866], [7.493, 1.018, 7.69], [1.402, 1.489, 12.591], [3.513, 5.58, 13.017], [1.676, 6.366, 6.193], [3.084, 5.434, 10.396], [6.314, 9.589, 12.359], [9.722, 3.096, 9.214], [4.261, 6.503, 5.796], [3.332, 9.624, 9.708], [9.652, 5.923, 13.219], [0.707, 5.04, 6.543], [9.056, 9.706, 10.689], [0.707, 1.94, 7.571], [0.945, 4.194, 12.192], [5.08, 1.998, 7.64], [5.716, 2.271, 12.386], [9.097, 4.528, 23.162], [8.008, 1.768, 18.724], [9.157, 1.994, 20.882], [3.846, 1.941, 24.268], [7.346, 1.942, 24.27], [2.183, 7.397, 20.436], [5.594, 5.89, 24.643], [0.303, 0.698, 20.603], [0.806, 2.236, 19.402], [5.916, 9.87, 20.949], [9.131, 9.938, 20.914], [7.284, 1.946, 16.792], [0.342, 8.664, 22.886], [9.098, 3.086, 24.692], [3.845, 8.663, 22.883], [2.724, 5.52, 18.554], [5.87, 3.16, 17.807], [3.849, 5.942, 22.684], [2.122, 8.003, 17.694], [7.434, 6.224, 15.294], [7.34, 8.662, 22.885], [9.09, 9.776, 23.169], [7.343, 5.944, 22.684], [9.091, 0.642, 24.642], [8.413, 0.497, 15.826], [0.262, 6.051, 20.568], [5.593, 9.78, 23.172], [7.35, 3.413, 22.876], [2.094, 3.083, 24.686], [9.201, 3.336, 19.38], [5.294, 7.088, 20.326], [3.584, 8.142, 16.332], [0.526, 9.73, 19.167], [0.346, 5.944, 22.683], [5.598, 4.53, 23.161], [5.594, 0.645, 24.649], [0.342, 7.187, 24.272], [9.01, 3.253, 17.066], [3.844, 7.188, 24.272], [0.337, 1.215, 16.429], [9.089, 8.332, 24.697], [5.61, 4.778, 21.007], [7.33, 6.093, 20.547], [1.98, 4.813, 21.054], [9.112, 8.595, 19.219], [0.344, 1.94, 24.266], [2.093, 5.888, 24.639], [3.848, 3.412, 22.874], [2.094, 0.641, 24.639], [0.341, 0.693, 22.683], [5.941, 2.11, 20.37], [7.447, 0.692, 20.477], [7.34, 7.187, 24.273], [1.219, 4.043, 16.816], [2.17, 3.487, 18.586], [2.093, 9.775, 23.167], [1.116, 6.192, 17.437], [3.733, 5.717, 20.479], [3.673, 9.444, 19.221], [9.101, 7.293, 20.852], [1.973, 10.039, 21.054], [9.876, 9.179, 16.999], [3.851, 0.693, 22.685], [2.093, 8.331, 24.695], [5.768, 8.708, 19.238], [10.139, 3.2, 14.619], [7.341, 0.693, 22.686], [0.346, 3.413, 22.872], [5.591, 8.334, 24.701], [2.097, 4.527, 23.161], [9.094, 5.89, 24.641], [5.596, 3.088, 24.687], [7.389, 4.438, 19.33], [9.939, 10.285, 15.787], [7.466, 9.842, 18.894], [2.526, 6.328, 15.722], [10.482, 2.931, 16.134], [3.229, 10.077, 16.014], [1.404, 6.734, 12.148], [5.092, 8.11, 17.44], [10.461, 7.122, 18.787], [9.107, 6.719, 14.715], [3.966, 3.729, 19.591], [5.907, 6.036, 14.555], [6.803, 2.433, 14.888], [10.166, 6.361, 15.968], [5.535, 0.741, 16.898], [5.736, 3.471, 19.467], [4.898, 7.347, 14.791], [9.169, 4.754, 20.999], [3.144, 2.15, 17.287], [9.034, 8.309, 14.53], [3.263, 5.081, 14.672], [4.954, 4.76, 15.254], [0.278, 4.701, 18.959], [7.429, 7.378, 18.991], [4.018, 1.08, 16.252], [6.227, 5.522, 12.904], [2.503, 3.716, 14.641], [2.153, 8.928, 19.599]]}, "structure_after_r2SCAN": {"cell_angstrom": [10.5, 10.5, 30.0], "elements": "O O Si O O O O O O Si Si O Si Si Si O O O Si O O O Si O O O Si Si O O Si O O O Si O Si O O Si O O O O O Si O Si O Si Si O O Si Si Si O O O O O Si O O O O Si Si O O O O Hf O O Hf Hf O O Hf O O O Hf O O O O O O O O O Hf O O O Hf Hf O O Hf O Hf O O Hf O Hf O Hf O O O Hf O Hf Hf O O O O O Hf Hf O Hf Hf Hf Hf O O O O O O Hf O O O O Hf O O O V O O V O O O O V O V O O O V O O O O V O O O V O O V", "tags": "0111101110000010111110111110000101101110001000100110001101101110110101012112212111112221121122221122211112222121211112222211211211111122112222221111111111111111111111111111", "positions_angstrom": [[4.499, 5.243, 8.123], [1.586, 2.493, 10.088], [6.622, 6.419, 11.684], [6.684, -0.186, 13.537], [2.457, 9.457, 12.236], [5.368, 9.921, 7.953], [4.789, 1.276, 14.7], [9.078, 0.523, 9.792], [8.073, 6.636, 11.103], [0.792, 3.009, 8.774], [7.914, 2.068, 6.499], [8.447, 5.785, 8.633], [2.76, 0.124, 5.759], [0.438, 2.083, 5.989], [9.082, 6.632, 9.869], [2.792, 8.955, 5.346], [10.333, 5.784, 10.47], [9.389, 8.241, 9.64], [0.405, 5.464, 11.954], [6.258, 7.761, 12.504], [10.411, 9.714, 11.61], [0.823, 3.657, 5.604], [3.636, 9.183, 11.199], [5.902, 1.051, 9.949], [7.726, 9.489, 11.289], [7.597, 2.798, 10.561], [0.934, 2.483, 11.624], [3.788, 9.513, 8.146], [1.086, 4.467, 8.055], [6.609, 2.054, 5.494], [2.963, 7.455, 6.176], [3.802, 7.589, 11.205], [4.731, 3.863, 5.869], [5.078, 3.488, 10.222], [4.641, 4.963, 9.721], [4.02, 1.155, 5.34], [3.085, 6.242, 11.645], [0.642, 9.718, 14.122], [5.025, 9.829, 11.675], [8.201, 5.135, 7.176], [9.337, 1.757, 5.746], [6.716, 5.608, 6.607], [9.844, 2.175, 11.647], [8.079, 3.522, 7.203], [2.84, 0.066, 7.378], [6.01, 0.874, 8.369], [5.715, 5.966, 10.43], [5.057, 2.26, 6.027], [9.622, 5.495, 6.405], [9.009, 2.087, 10.274], [6.072, 2.388, 10.857], [3.342, 8.028, 7.653], [1.396, 0.926, 5.299], [5.08, 5.308, 6.594], [1.08, 10.184, 12.642], [6.214, 1.356, 13.853], [7.493, 1.018, 7.69], [1.525, 1.261, 12.482], [3.891, 5.556, 12.888], [1.676, 6.366, 6.193], [3.18, 5.259, 10.362], [6.451, 9.353, 12.259], [9.739, 3.084, 9.25], [4.261, 6.503, 5.796], [3.352, 9.667, 9.695], [9.835, 5.637, 13.149], [0.707, 5.04, 6.543], [9.175, 9.594, 10.577], [0.707, 1.94, 7.571], [1.109, 4.017, 12.09], [5.08, 1.998, 7.64], [5.874, 2.114, 12.436], [9.762, 3.78, 23.06], [8.548, 1.165, 18.613], [9.765, 1.265, 20.779], [4.511, 1.194, 24.165], [8.011, 1.194, 24.167], [2.843, 6.7, 20.37], [6.26, 5.143, 24.54], [0.942, -0.006, 20.518], [1.388, 1.579, 19.341], [6.569, 9.153, 20.863], [9.784, 9.232, 20.812], [7.823, 1.514, 16.717], [1.007, 7.917, 22.784], [9.763, 2.338, 24.589], [4.51, 7.916, 22.781], [3.358, 4.885, 18.457], [6.414, 2.656, 17.693], [4.515, 5.194, 22.582], [2.762, 7.364, 17.647], [7.997, 5.361, 15.366], [8.005, 7.915, 22.782], [9.755, 9.029, 23.067], [8.009, 5.196, 22.582], [9.756, -0.106, 24.539], [8.814, -0.066, 15.814], [0.913, 5.363, 20.48], [6.258, 9.033, 23.07], [8.015, 2.666, 22.773], [2.76, 2.336, 24.583], [9.853, 2.632, 19.309], [5.97, 6.371, 20.227], [4.195, 7.568, 16.295], [1.196, 9.063, 19.071], [1.011, 5.197, 22.58], [6.263, 3.782, 23.058], [6.259, -0.102, 24.546], [1.007, 6.44, 24.17], [9.625, 2.706, 17.022], [4.509, 6.44, 24.17], [0.82, 0.622, 16.36], [9.755, 7.584, 24.594], [6.276, 4.06, 20.918], [7.988, 5.405, 20.462], [2.627, 4.062, 20.908], [9.765, 7.925, 19.123], [1.009, 1.193, 24.164], [2.758, 5.141, 24.536], [4.513, 2.665, 22.772], [2.759, -0.106, 24.537], [1.007, -0.054, 22.58], [6.524, 1.395, 20.246], [8.064, 0.003, 20.38], [8.005, 6.44, 24.171], [1.904, 3.373, 16.716], [2.77, 2.871, 18.606], [2.758, 9.028, 23.065], [1.757, 5.545, 17.342], [4.391, 5.039, 20.398], [4.336, 8.759, 19.152], [9.758, 6.584, 20.765], [2.623, 9.338, 20.959], [10.381, 8.614, 16.969], [4.516, -0.054, 22.582], [2.758, 7.583, 24.592], [6.443, 8.009, 19.156], [10.672, 2.665, 14.574], [8.006, -0.054, 22.583], [1.011, 2.666, 22.77], [6.256, 7.587, 24.599], [2.762, 3.78, 23.058], [9.759, 5.143, 24.538], [6.261, 2.34, 24.585], [8.034, 3.758, 19.266], [10.327, 9.738, 15.757], [8.113, 9.178, 18.806], [3.096, 5.811, 15.626], [11.072, 2.358, 16.072], [3.853, 9.477, 15.901], [1.598, 6.537, 12.171], [5.721, 7.494, 17.366], [11.13, 6.465, 18.702], [9.535, 6.162, 14.808], [4.614, 3.091, 19.523], [6.476, 5.332, 14.551], [7.283, 2.06, 14.817], [10.778, 5.762, 15.867], [6.133, 0.215, 16.791], [6.382, 2.807, 19.4], [5.603, 6.69, 14.852], [9.846, 4.034, 20.901], [3.695, 1.44, 17.382], [9.334, 7.757, 14.772], [3.705, 4.684, 14.403], [5.326, 4.086, 14.945], [0.91, 4.046, 18.846], [8.097, 6.699, 18.902], [4.572, 0.508, 16.256], [6.722, 5.247, 12.831], [2.803, 3.428, 14.186], [2.815, 8.236, 19.52]]}, "run_times": ["melt and quench of 2 cells with the learned potential PET-MAD, 64 runs (172 atoms): 2,081 to 5,936 s each on 4 vCPUs (AMD EPYC, Intel Xeon).", "r²SCAN relaxation, 128 runs (172 atoms): 104 to 733 s each on 16 vCPUs (AMD EPYC, Intel Xeon).", "HSE06 single point, 4 runs (172 atoms): 557 to 805 s each on 16 vCPUs (AMD EPYC)."]}